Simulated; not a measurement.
{"formula": "NiPd4Au", "space_group": "Pmmm", "property": "Mössbauer parameters", "of": {"nucleus": "197Au"}, "method": {"name": "r²SCAN", "program": "dft", "known_error": "Those of linear gold(I) were 11 to 38% too small, and those of square-planar gold(III) up to 1.9 mm/s off, most of all where the measured one is near zero. These runs use the DFT code's usual PAW data, as the ground state did."}, "notes": ["The hyperfine field rests on the calculated magnetic order, leaves out its orbital and dipolar parts, which can be as large, and isn't given as a value. It has hardly been tested at this nucleus, and may be several times off.", "Spin–orbit coupling is left out, which can move the gradients at and beside Au. In our tests it moved some heavy elements' by next to nothing, and Bi's in Bi₂Se₃ by over half.", "The gradients are those of the magnetic state, whose order, uneven filling of the orbitals or slight distortion can give a site a gradient or an asymmetry that the structure's symmetry forbids.", "The remaining notes are on the crystal's structure and ground state.", "r²SCAN can give a metal moments that are too large, or that the real one lacks, and can choose the wrong order."], "values": {"sites": {"Au": {"isomer_shift_mm_per_s": null, "quadrupole_splitting_mm_per_s": -0.3, "Vzz_1e21_V_per_m2": -2.7, "asymmetry": 0.62, "Vzz_axis": "along a (towards a neighbouring Au)", "contact_hyperfine_field_T": null}}}, "structure": {"cell": {"a": 2.772, "b": 3.861, "c": 8.325}, "sites": [["Ni", "1a", 0, 0, 0], ["Pd", "2q", 0, 0, 0.3197], ["Pd", "2t", 0.5, 0.5, 0.1564], ["Au", "1h", 0.5, 0.5, 0.5]], "relaxed_in": "r²SCAN", "starting_structure": "a calculated one from the Alexandria database"}, "ground_state": {"method": "r²SCAN", "program": "dft", "energy_above_hull_meV_per_atom": 39, "magnetic_order": "ferromagnetic"}, "notes_on_the_results": {"notes": ["The parameters are for atoms at rest. Velocities are for the γ ray of 77.3 keV. The splitting has the sign of eQVzz, for the ground level's tabulated quadrupole moment Q of +547 mb (Stone, IAEA, INDC(NDS)-0833, 2021).", "At Au the isomer shift comes out as +0.84 mm/s.", "At Au the calculation gives a contact hyperfine field of −10.2 T, counted as positive along the crystal's net spin moment.", "The isomer shift is against a source in Pt, from the density at the nucleus by a straight line that is fitted to the measured shifts of 12 sites. It misses those by nearly a fifth of their range, so the shift isn't given as a value."]}, "run_times": {"this_property": ["r²SCAN single point with electric field gradients (6 atoms, 4,200 k-points, spin-polarised): 55 s on 16 vCPUs (Intel Xeon).", "r²SCAN single point with electric field gradients on a coarser k-mesh as a check (6 atoms, 2,040 k-points, spin-polarised): 4.4 min on 4 vCPUs (Intel Xeon).", "Together these used 32 vCPU-minutes."]}}